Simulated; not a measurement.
{"formula": "MgZn3S4", "space_group": "I-42m", "property": "band gap's change with temperature", "method": {"name": "the non-adiabatic theory of Allen, Heine and Cardona, with r²SCAN's electrons and harmonic phonons from displaced atoms in a supercell, and a learned potential's thermal expansion", "program": "VASP 6.6.1, with our DFT code for the Born charges, the electronic permittivity and the expansion's effect on the gap; UPET 0.3.1 for the learned potentials; phonopy 4.13.0 to test the phonons; and our own scripts for the force constants, the longest polar waves, Fröhlich's estimate and the expansion", "known_error": "In our tests on tetrahedral group IV, III–V and II–VI semiconductors, 12 slopes near 300 K were typically 12% off measurement, mostly too gentle, and 15 zero-point shifts 40% off (most against the values in Miglio et al., arXiv:2011.12765), mostly too large in size, but other crystals may err far more: in LiH the method missed nearly all of the gap's measured fall from 0 to 300 K."}, "notes": ["Each shift, and each change of the cell, is from the static crystal, whose atoms are at rest. A band edge's shift is positive upward in energy. The edges' wave vectors are the ground state's, and a real or warm crystal may order its valleys otherwise. Excitons, spin–orbit coupling and the phonons' anharmonicity are left out.", "The thermal expansion is by the quasi-harmonic approximation to first order, in the learned potential PET-OMAD, on a structure that the potential relaxed and DFT didn't. Its strains are put on the cell that is given, and DFT gives their effect on the gap.", "Such potentials' expansions are typically 10 to 20% off measurement, and sometimes far more, and they often err on which axis expands more.", "The phonons were calculated in one supercell, of 64 atoms and with one wave vector for its electrons, and interpolated to a mesh of 18×18×18, with a correction for longer polar waves.", "A broadening of the levels by 20 meV leaves the polar phonons' part of the slope unsure by about 20%, and usually too steep.", "The interpolation has the atoms' dipoles but not their quadrupoles, which overstates the piezoelectric coupling to sound, and can steepen the gap's fall by a few hundredths of a meV/K.", "Fröhlich's binding, αħω, is what the field of the polar phonons alone would give a carrier at its band edge, and is only for comparison. Its mass is the square of the mean of √m over directions and over the edge's bands, a polar phonon's energy from the edge.", "The gap at 300 K is the ground state's gap plus the shift, so it has that gap's error.", "The remaining notes are on the crystal's structure and ground state.", "The gap in r²SCAN is typically 20 to 30% too narrow, by our tests."], "values": {"slope_at_300_K_meV_per_K": -0.59, "zero_point_shift_meV": -153, "shift_at_300_K_meV": -265, "change_from_0_to_300_K_meV": -112, "band_gap_at_300_K_in_r²SCAN_eV": 2.73, "by_vibrations_at_a_fixed_lattice": {"slope_at_300_K_meV_per_K": -0.51, "zero_point_shift_meV": -127, "shift_at_300_K_meV": -226}, "by_thermal_expansion": {"slope_at_300_K_meV_per_K": -0.09, "zero_point_shift_meV": -26, "shift_at_300_K_meV": -38}, "valence_edge_at_a_fixed_lattice": {"at": "Γ", "slope_at_300_K_meV_per_K": 0.22, "zero_point_shift_meV": 69, "shift_at_300_K_meV": 111}, "conduction_edge_at_a_fixed_lattice": {"at": "Γ", "slope_at_300_K_meV_per_K": -0.29, "zero_point_shift_meV": -58, "shift_at_300_K_meV": -115}, "frohlich_coupling": {"hole": 1.3, "electron": 0.63}, "frohlich_binding_meV": {"hole": 57, "electron": 28}, "frohlich_mass_m_e": {"hole": 0.91, "electron": 0.22}, "mean_electronic_permittivity": 5.0, "mean_static_permittivity": 8.0, "mean_polar_phonon_meV": 44, "mean_phonon_meV": 28, "rms_displacement_along_one_axis_pm": {"Mg": {"0 K": 5.8, "300 K": 10.3}, "S": {"0 K": 5.0, "300 K": 9.1}, "Zn": {"0 K": 4.7, "300 K": 10.2}}, "volume_change_in_a_learned_potential_percent": {"0 K": 0.57, "300 K": 0.83}, "axes_change_at_300_K_in_a_learned_potential_percent": {"a": 0.27, "c": 0.28}}, "measured": ["Measured on Zn0.75Mg0.25S (alloy, P63mc): band gap 3.95 eV (film, 300 K, optical transmission)."], "structure": {"cell": {"a": 5.459, "c": 10.907}, "sites": [["Mg", "2a", 0, 0, 0], ["Zn", "2b", 0, 0, 0.5], ["Zn", "4d", 0, 0.5, 0.25], ["S", "8i", 0.2423, 0.2423, 0.3718]], "relaxed_in": "r²SCAN", "starting_structure": "a calculated one from the Alexandria database"}, "ground_state": {"method": "r²SCAN", "program": "our DFT code", "energy_above_hull_meV_per_atom": 17, "band_gap_eV": 3.0, "magnetic_order": "none"}, "notes_on_the_results": {"notes": ["A second learned potential, PET-MAD, gives its own expansion, likewise of a structure that it relaxed, which moves the gap by −26 meV at 0 K and −40 meV at 300 K, with a slope of −0.092 meV/K.", "Halving that mesh moves the shifts at 0 and 300 K by 11 and 1 meV, and the slope by 0.05 meV/K.", "In VASP's runs for the vibrations, the gap between the wave vectors of the ground state's edges is 3.00 eV before any shift."]}, "run_times": {"this_property": ["Our DFT code, r²SCAN single point, 8 runs (8 atoms): from 8 s (5×5×5 k-mesh) to 10 s (245 k-points) on 4 vCPUs (AMD EPYC), summing to 69 s.", "Our DFT code, r²SCAN DFPT permittivity and Born charges with their ground state (8 atoms, 5×5×5 k-mesh, further k-points of its own for the field's response): 6 s on 16 vCPUs (AMD EPYC).", "The learned potential PET-OMAD, relaxation, and quasi-harmonic phonons in supercells (8-atom unit cell): 1.8 min on 4 vCPUs (AMD EPYC).", "Our DFT code, r²SCAN single point with band energies, 7 runs (8 atoms, 75 k-points, bands at 40 k-points): 8 to 10 s each on 4 vCPUs (AMD EPYC), summing to 65 s.", "The learned potential PET-MAD, relaxation, and quasi-harmonic phonons in supercells (8-atom unit cell): 2.9 min on 4 vCPUs (AMD EPYC)."]}}